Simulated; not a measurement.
{"material": "amorphous SiO₂/largely crystalline HfO₂ with an oxide layer of 75% Sr and 25% Ga", "family": "dipole layers between amorphous silica and largely crystalline hafnia", "design": {"dopant": "Sr", "codopant": "Ga", "share": 25}, "added_cations_1e14_per_cm2": {"Ga": 1.81, "Sr": 5.44}, "method": "Learned potentials made this structure. NEP89 quenched the two films, and PET-MAD relaxed them, and then, with every mass set to 25 u, melted the middle of the stack at 5000 K, held it at 3200 K for 4.5 ps, cooled it to 1400 K in 9 ps and then to 100 K, and relaxed it. r²SCAN at 500 eV (PAW, Γ point, dipole correction) then relaxed it for up to 12 steps, towards 0.12 eV/Å. Atoms tagged 0 stayed where the potentials put them, and those tagged 2 moved as one body. The undoped stacks' and crystalline oxides' values were calculated beforehand in the DFT code, with the same PAW files. A threshold shift is the vacuum step of a blank, which is the same stack with a layer of HfO₂, less this stack's.", "check_against_measurements": "This method missed its check: for six elements, differences between mean shifts were 0.32 V off, where 0.25 was allowed and predicting no change gives 0.44. That supports a large change's direction, and not its size. The other quantities are unchecked. No measured shift was compared for Ga. Measured with Sr alone, in other stacks: the most negative of five caps of unknown dose (Kirsch et al., Applied Physics Letters, 2008), whose shifts were 0.25 to 0.6 V in size (Sivasubramani et al., VLSI Symposium 2007).", "limits": "There is no silicon channel, gate metal or fixed charge, and the layer was put at the interface by hand. The potentials have no explicit long-range electrostatics. PET-MAD's energies favour large dipoles more than r²SCAN's do, so it probably exaggerates differences between layers. The slab's free faces can set its gap. The melt's height is fixed by an assumed volume for each oxide, which the added thickness mostly repeats.", "note": "This is one small glass. Its step scatters from glass to glass by 0.6 to 1.2 V, depending on the layer, so only the mean of many is a prediction. A state's shares are as the DFT code divides it among the atoms, and another division would give other shares.", "zero_of_the_shifts": "The blank only adds HfO₂ to HfO₂, which should shift nothing, yet its vacuum step lies 0.26 ± 0.05 V from that of the stack with no layer, for an unknown cause. So the zero of these shifts is unsure by about that much, and those from the blank were mostly more negative than the measured ones.", "threshold_shift_of_all_cells_V": {"mean": -0.777, "standard_error": 0.074, "cells": 128, "mean_from_the_stack_with_no_layer": -0.512}, "r2SCAN": {"vacuum_step_hafnia_less_silica_eV": -2.418, "slab_gap_eV": 2.846, "highest_filled_state_shares": {"Si": 0.05, "O": 0.94, "Hf": 0.0, "Sr": 0.01, "Ga": 0.0}, "lowest_empty_state_shares": {"Si": 0.0, "O": 0.45, "Hf": 0.55, "Sr": 0.0, "Ga": 0.0}, "threshold_shift_V": 0.501, "largest_force_left_eV_per_angstrom": 0.404, "dopants": {"Ga": {"effective_coordination_number": 4.22, "oxygen_bond_angstrom": 1.885, "share_of_its_oxygens_on_Si": 0.22, "share_of_its_oxygens_on_Hf": 0.78}, "Sr": {"effective_coordination_number": 5.34, "oxygen_bond_angstrom": 2.543, "share_of_its_oxygens_on_Si": 0.62, "share_of_its_oxygens_on_Hf": 0.48}}, "Si_O_Si_bridges": 42, "oxygens_on_one_Si": 12, "O_O_bonds": 0}, "structure_from_the_learned_potentials": {"cell_angstrom": [10.5, 10.5, 29.0], "elements": "Si Si O O Si O Si O O O O O Si O O O Si O O O O Si O O Si O O O O O Si O O O O O O Si O O Si O O O Si O O O O O O Si O Si O O O Si O Si Si O Si Si Si Si Si O Si O Si O O O O Hf O Hf O O Hf O O Hf Hf Hf O Hf Hf O Hf O O O O O O O O Hf Hf O O O Hf Hf O Hf O O O O O Hf O O Hf Hf O O O Hf O O O O O Hf O O O Hf Hf O O O O Hf Hf Hf O O O O O Sr O Ga O Sr Sr O O Sr Ga Sr O O O O Sr", "tags": "11101100101010010100111100111001100011101110011100100000011110100000011022212222111112112111122221212221221222112112221111211121112221221121212111111111111111111", "positions_angstrom": [[0.716, 7.998, 10.438], [2.695, 5.51, 10.955], [9.674, 7.651, 10.061], [8.092, 8.083, 7.889], [0.092, 2.461, 9.229], [5.113, 10.091, 14.393], [3.524, 4.917, 7.915], [3.116, 3.634, 6.97], [1.715, 8.653, 9.368], [4.098, 6.416, 5.423], [4.74, 3.127, 12.237], [0.769, 2.7, 5.994], [10.485, 0.224, 11.331], [2.774, 8.664, 6.393], [2.64, 6.227, 7.556], [7.712, 1.171, 9.739], [5.498, 5.743, 6.055], [2.276, 4.482, 12.103], [1.29, 6.825, 5.467], [4.812, 10.078, 5.987], [4.237, 8.229, 10.005], [5.864, 3.08, 11.119], [1.456, 6.61, 10.93], [3.003, 10.426, 10.971], [6.309, 0.128, 6.181], [5.06, 5.32, 7.562], [7.662, 6.286, 14.609], [7.353, 8.838, 13.898], [3.156, 4.747, 9.534], [6.863, 2.955, 7.624], [2.055, 2.389, 6.95], [5.426, 2.145, 9.777], [6.29, 4.418, 10.363], [10.346, 6.828, 7.808], [1.585, 2.335, 8.508], [8.13, 5.674, 8.902], [0.78, 1.062, 12.463], [7.533, 4.966, 15.572], [6.418, 10.484, 12.038], [6.619, 6.899, 5.999], [7.572, 0.906, 11.331], [10.496, 0.886, 9.841], [6.468, 6.963, 10.542], [3.594, 10.123, 8.422], [2.75, 7.057, 6.162], [0.196, 3.387, 10.489], [8.386, 5.431, 11.62], [5.971, 7.806, 15.933], [6.418, 1.572, 5.422], [9.166, 7.465, 5.567], [8.946, 0.335, 11.919], [3.431, 10.082, 6.816], [10.021, 4.987, 6.057], [7.791, 7.989, 6.282], [2.642, 0.963, 6.452], [6.151, 4.342, 5.448], [6.517, 0.387, 7.766], [5.043, 7.414, 11.11], [0.428, 9.173, 11.532], [3.126, 9.415, 9.788], [5.994, 9.412, 13.195], [9.66, 3.036, 7.977], [7.402, 5.601, 10.421], [9.029, 7.041, 8.728], [10.364, 6.546, 6.197], [6.956, 3.012, 5.991], [6.589, 1.735, 8.652], [8.534, 3.008, 5.595], [9.867, 3.431, 6.402], [4.075, 6.169, 11.565], [7.407, 7.798, 15.146], [7.341, 9.453, 5.729], [6.087, 7.524, 23.572], [8.479, 9.273, 21.565], [3.279, 0.523, 23.519], [0.236, 1.01, 14.403], [5.758, 2.274, 21.761], [9.896, 0.52, 22.05], [6.086, 0.524, 23.572], [3.23, 9.275, 21.562], [9.089, 7.096, 17.837], [8.542, 8.17, 16.216], [9.882, 4.099, 19.993], [0.132, 2.4, 19.272], [1.782, 6.651, 16.523], [7.23, 9.273, 23.149], [2.02, 7.914, 19.638], [5.206, 1.244, 18.133], [4.645, 7.524, 22.045], [7.779, 5.467, 17.138], [0.391, 9.285, 19.061], [10.212, 0.551, 20.037], [6.089, 4.291, 15.323], [5.758, 5.773, 21.76], [3.229, 2.275, 21.563], [0.837, 0.52, 23.575], [3.229, 5.777, 21.563], [3.258, 7.685, 15.789], [8.527, 4.025, 23.524], [3.011, 3.695, 17.922], [1.982, 5.771, 23.15], [6.086, 4.025, 23.574], [0.507, 9.272, 21.762], [0.631, 2.906, 14.512], [7.232, 5.773, 23.15], [1.982, 2.272, 23.15], [6.894, 0.1, 18.91], [7.231, 2.273, 23.15], [0.837, 4.022, 23.578], [3.278, 4.024, 23.518], [5.103, 7.933, 19.829], [1.065, 2.697, 17.429], [8.479, 2.275, 21.566], [0.206, 4.108, 15.999], [7.416, 7.099, 19.028], [3.279, 7.524, 23.521], [9.894, 7.521, 22.05], [4.646, 4.025, 22.046], [4.536, 0.434, 19.949], [2.867, 5.878, 18.251], [0.001, 0.261, 17.525], [1.243, 5.891, 19.602], [0.507, 5.772, 21.763], [6.624, 1.353, 16.764], [2.078, 10.429, 18.73], [0.179, 5.504, 17.804], [0.506, 2.272, 21.765], [3.57, 9.233, 19.386], [3.461, 1.787, 17.216], [10.099, 7.295, 19.847], [0.838, 7.522, 23.575], [1.983, 9.27, 23.149], [9.895, 4.021, 22.051], [1.862, 3.846, 19.56], [8.528, 7.524, 23.525], [8.528, 0.522, 23.523], [0.543, 5.859, 15.135], [7.129, 8.893, 19.844], [4.646, 0.525, 22.047], [8.488, 0.523, 17.383], [5.757, 9.274, 21.759], [4.465, 9.739, 17.526], [8.479, 5.776, 21.565], [0.534, 8.003, 17.398], [2.497, 4.56, 16.136], [3.998, 4.801, 13.888], [4.981, 3.387, 18.611], [4.538, 9.012, 15.806], [8.839, 9.144, 18.595], [10.318, 4.641, 12.491], [6.801, 2.005, 14.523], [7.189, 2.399, 11.9], [8.771, 3.949, 15.258], [5.376, 6.376, 17.822], [1.807, 0.819, 17.079], [2.693, 2.226, 10.992], [8.959, 0.848, 15.342], [1.719, 0.26, 15.363], [8.882, 2.305, 18.25], [5.188, 8.197, 12.525], [7.565, 4.03, 19.361]]}, "structure_after_r2SCAN": {"cell_angstrom": [10.5, 10.5, 29.0], "elements": "Si Si O O Si O Si O O O O O Si O O O Si O O O O Si O O Si O O O O O Si O O O O O O Si O O Si O O O Si O O O O O O Si O Si O O O Si O Si Si O Si Si Si Si Si O Si O Si O O O O Hf O Hf O O Hf O O Hf Hf Hf O Hf Hf O Hf O O O O O O O O Hf Hf O O O Hf Hf O Hf O O O O O Hf O O Hf Hf O O O Hf O O O O O Hf O O O Hf Hf O O O O Hf Hf Hf O O O O O Sr O Ga O Sr Sr O O Sr Ga Sr O O O O Sr", "tags": "11101100101010010100111100111001100011101110011100100000011110100000011022212222111112112111122221212221221222112112221111211121112221221121212111111111111111111", "positions_angstrom": [[0.713, 8.0, 10.438], [2.711, 5.52, 10.922], [9.673, 7.644, 10.066], [8.092, 8.083, 7.889], [0.097, 2.448, 9.226], [5.356, 10.51, 13.97], [3.524, 4.917, 7.915], [3.116, 3.634, 6.97], [1.69, 8.658, 9.353], [4.098, 6.416, 5.423], [4.825, 3.075, 12.241], [0.769, 2.7, 5.994], [10.533, 0.218, 11.371], [2.774, 8.664, 6.393], [2.64, 6.227, 7.556], [7.873, 1.342, 9.583], [5.498, 5.743, 6.055], [2.336, 4.478, 12.066], [1.29, 6.825, 5.467], [4.812, 10.078, 5.987], [4.215, 8.209, 9.922], [5.891, 3.062, 11.07], [1.457, 6.601, 10.908], [2.997, 10.382, 10.983], [6.309, 0.128, 6.181], [5.06, 5.32, 7.562], [7.638, 6.633, 14.247], [7.509, 9.128, 13.438], [3.17, 4.742, 9.524], [6.863, 2.955, 7.624], [2.055, 2.389, 6.95], [5.438, 2.099, 9.774], [6.234, 4.419, 10.316], [10.346, 6.828, 7.808], [1.585, 2.335, 8.508], [8.13, 5.674, 8.902], [0.796, 1.03, 12.548], [7.72, 5.311, 15.184], [6.439, 10.474, 11.48], [6.619, 6.899, 5.999], [7.684, 0.958, 11.133], [10.603, 0.875, 9.878], [6.459, 6.965, 10.504], [3.594, 10.123, 8.422], [2.75, 7.057, 6.162], [0.204, 3.368, 10.492], [8.309, 5.376, 11.612], [6.294, 8.45, 15.669], [6.418, 1.572, 5.422], [9.166, 7.465, 5.567], [8.97, 0.355, 11.824], [3.431, 10.082, 6.816], [10.021, 4.987, 6.057], [7.791, 7.989, 6.282], [2.642, 0.963, 6.452], [6.151, 4.342, 5.448], [6.517, 0.387, 7.766], [5.042, 7.458, 11.047], [0.45, 9.156, 11.556], [3.108, 9.406, 9.769], [6.089, 9.617, 12.807], [9.66, 3.036, 7.977], [7.366, 5.588, 10.39], [9.029, 7.041, 8.728], [10.364, 6.546, 6.197], [6.956, 3.012, 5.991], [6.589, 1.735, 8.652], [8.534, 3.008, 5.595], [9.867, 3.431, 6.402], [4.075, 6.224, 11.537], [7.609, 8.178, 14.734], [7.341, 9.453, 5.729], [6.444, 8.129, 23.063], [8.836, 9.878, 21.056], [3.637, 1.128, 23.01], [0.512, 1.052, 14.539], [6.115, 2.879, 21.252], [10.253, 1.125, 21.541], [6.444, 1.129, 23.063], [3.587, 9.88, 21.053], [9.42, 7.56, 17.332], [8.925, 8.398, 15.626], [10.217, 4.667, 19.524], [0.663, 3.024, 18.939], [2.056, 6.984, 16.014], [7.588, 9.878, 22.64], [2.378, 8.545, 19.098], [5.591, 1.908, 17.775], [5.002, 8.129, 21.536], [8.149, 5.848, 16.716], [0.75, 9.815, 18.426], [10.437, 1.153, 19.436], [6.27, 4.619, 15.109], [6.115, 6.378, 21.251], [3.586, 2.88, 21.054], [1.195, 1.125, 23.066], [3.586, 6.382, 21.054], [3.562, 8.089, 15.421], [8.885, 4.629, 23.015], [3.409, 4.299, 17.566], [2.34, 6.376, 22.641], [6.444, 4.63, 23.065], [0.865, 9.877, 21.253], [0.804, 2.973, 14.602], [7.589, 6.378, 22.641], [2.34, 2.876, 22.641], [7.255, 0.649, 18.486], [7.589, 2.877, 22.641], [1.194, 4.626, 23.069], [3.635, 4.628, 23.009], [5.444, 8.543, 19.329], [1.668, 3.154, 17.179], [8.836, 2.88, 21.057], [0.245, 4.391, 15.825], [7.766, 7.645, 18.518], [3.636, 8.129, 23.012], [10.252, 8.126, 21.541], [5.003, 4.629, 21.537], [4.876, 1.052, 19.487], [3.218, 6.433, 17.821], [0.418, 0.718, 16.752], [1.615, 6.519, 19.146], [0.864, 6.376, 21.254], [7.175, 2.34, 16.684], [2.388, 11.105, 18.346], [0.544, 5.994, 17.422], [0.864, 2.877, 21.256], [3.916, 9.853, 18.892], [4.025, 2.468, 16.664], [10.467, 7.919, 19.367], [1.196, 8.126, 23.066], [2.341, 9.875, 22.64], [10.252, 4.626, 21.542], [2.243, 4.494, 19.224], [8.885, 8.129, 23.016], [8.885, 1.127, 23.014], [0.697, 6.051, 14.813], [7.509, 9.426, 19.342], [5.004, 1.13, 21.538], [8.89, 1.182, 17.059], [6.114, 9.879, 21.25], [4.743, 10.404, 17.057], [8.836, 6.38, 21.056], [0.869, 8.453, 16.886], [2.868, 5.045, 15.778], [4.19, 4.9, 13.687], [5.316, 3.971, 18.406], [4.709, 9.521, 15.401], [9.183, 9.685, 18.016], [10.342, 4.744, 12.404], [6.903, 2.28, 14.287], [7.251, 2.398, 11.793], [8.953, 4.312, 14.772], [5.699, 6.907, 17.382], [2.436, 1.42, 16.647], [2.684, 2.193, 11.035], [8.996, 1.073, 15.074], [2.405, 0.567, 15.059], [9.646, 3.074, 17.509], [5.204, 8.333, 12.409], [7.925, 4.379, 18.763]]}, "run_times": ["melt and quench of 2 cells with the learned potential PET-MAD, 64 runs (161 atoms): 2,079 to 7,228 s each on 4 vCPUs (AMD EPYC, Intel Xeon).", "r²SCAN relaxation, 128 runs (161 atoms): 100 to 903 s each on 16 vCPUs (AMD EPYC, Intel Xeon).", "HSE06 single point, 4 runs (161 atoms): 386 to 603 s each on 16 vCPUs (AMD EPYC)."]}